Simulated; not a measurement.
{"formula": "C12H12N2OS", "space_group": "P2_1", "property": "orbital make-up of the electronic states", "method": {"name": "r²SCAN+rVV10, with Löwdin's projections of the states", "program": "our DFT code", "known_error": "In our tests on 61 crystals, our DFT code and VASP agreed within 0.05 eV on a centre and 1 point on a share nine times in ten, but another choice of orbitals often changes a share by 10 to 60% of itself, and typically moves a centre by 0.1 eV, or by 0.3 for an early metal's d and 0.7 for a metal's p."}, "notes": ["Our DFT code projects the states on free atoms' orbitals, made orthogonal by Löwdin's method, and our own script averages over energy, so counts and shares are approximate.", "A shell's centre is the mean energy of the middle 80% of its filled states, over all its element's atoms, and its marks are the means around their 10% and 90% points. Its count includes its share of the bonds, so a formally empty shell has one too.", "Energies are from the valence-band top, and states are counted down to −12 eV. A shell may have gaps between its marks, so its centre is a mean and needn't be a level. Weight in a distant band can pull a mark far out, and the centre too.", "The shares of the highest filled and the lowest empty state are means over any states that are degenerate with them. Those within 0.3 eV can differ, since a flatter band nearby can outweigh that state.", "The rest of the states lies in shells that aren't named, such as most elements' outer s, or in no orbital, as between the atoms.", "The remaining notes are on the crystal's structure and ground state.", "In a crystal of molecules, the gap in r²SCAN+rVV10 was typically 35 to 45% narrower than by G₀W₀ in our tests."], "caution": "Some of these results are doubtful; see the notes after them.", "structure": {"cell": {"a": 5.162, "b": 9.988, "c": 10.626, "beta": 103.08}, "sites": [["C", "2a", 0.0509, 0, 0.2914], ["C", "2a", 0.0313, 0.4252, 0.4862], ["C", "2a", 0.0665, 0.6024, 0.7879], ["C", "2a", 0.0681, 0.5019, 0.5992], ["C", "2a", 0.1198, 0.2233, 0.796], ["C", "2a", 0.1308, 0.7869, 0.1766], ["C", "2a", 0.1849, 0.453, 0.398], ["C", "2a", 0.2518, 0.9016, 0.2673], ["C", "2a", 0.2413, 0.3516, 0.9773], ["C", "2a", 0.2579, 0.607, 0.6188], ["C", "2a", 0.3758, 0.5558, 0.4209], ["C", "2a", 0.4147, 0.6345, 0.5311], ["H", "2a", 0.0334, 0.6354, 0.8798], ["H", "2a", 0.1141, 0.8453, 0.5317], ["H", "2a", 0.137, 0.8852, 0.9938], ["H", "2a", 0.1321, 0.1162, 0.8166], ["H", "2a", 0.1478, 0.243, 0.6991], ["H", "2a", 0.1597, 0.3947, 0.3099], ["H", "2a", 0.2796, 0.7108, 0.1729], ["H", "2a", 0.3589, 0.8581, 0.3588], ["H", "2a", 0.3642, 0.745, 0.776], ["H", "2a", 0.4011, 0.9502, 0.2246], ["H", "2a", 0.436, 0.2128, 0.4508], ["H", "2a", 0.4977, 0.5723, 0.3516], ["O", "2a", 0.3381, 0.2881, 0.8876], ["N", "2a", 0.0214, 0.8384, 0.0463], ["N", "2a", 0.2521, 0.6662, 0.7346], ["S", "2a", 0.4427, 0.4341, 0.0979]], "relaxed_in": "r²SCAN+rVV10", "starting_structure": "a measured one from the Crystallography Open Database"}, "values": {"filled_shells": {"C 2p": {"electrons_per_atom": 2.7, "centre_eV": -5.24, "lower_mark_eV": -9.6, "upper_mark_eV": -1.1}, "H 1s": {"electrons_per_atom": 0.6, "centre_eV": -6.32, "lower_mark_eV": -10.4, "upper_mark_eV": -3.3}, "O 2p": {"electrons_per_atom": 4.2, "centre_eV": -5.74, "lower_mark_eV": -10.0, "upper_mark_eV": -2.2}, "N 2p": {"electrons_per_atom": 3.7, "centre_eV": -6.45, "lower_mark_eV": -11.2, "upper_mark_eV": -1.3}, "S 3p": {"electrons_per_atom": 4.4, "centre_eV": -1.95, "lower_mark_eV": -5.5, "upper_mark_eV": -1.0}}, "shares_within_0.3_eV_of_the_valence_band_top_percent": {"C 2p": 81, "N 2p": 15, "H 1s": 1, "S 3p": 1, "O 2p": 1, "the rest": 1}, "shares_within_0.3_eV_of_the_conduction_band_bottom_percent": {"C 2p": 57, "N 2p": 13, "S 3p": 10, "O 2p": 7, "H 1s": 4, "the rest": 9}, "shares_of_the_highest_filled_state_percent": {"C 2p": 76, "N 2p": 19, "H 1s": 1, "S 3p": 1, "the rest": 2}, "shares_of_the_lowest_empty_state_percent": {"C 2p": 63, "N 2p": 11, "S 3p": 6, "O 2p": 5, "H 1s": 4, "the rest": 11}}, "ground_state": {"method": "r²SCAN+rVV10", "program": "our DFT code", "energy_above_hull_meV_per_atom": 183, "magnetic_order": "none"}, "notes_on_the_results": {"notes": ["What a shell has below the lowest energy that is counted, as in the 2s bands of N, O and F, is left out, so its count can be short. That limit may run through a band here, so the marks and centres of H 1s, O 2p and N 2p may depend on it."]}, "run_times": {"this_property": ["Our DFT code, r²SCAN+rVV10 single point with density of states (56 atoms, 45 k-points, 396-point k-mesh for the density of states): 2.6 min on 16 vCPUs (AMD EPYC)."]}}